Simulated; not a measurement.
{"title": "Ga(C₂H₅)₂* → GaC₂H₅* + H* + C₂H₄(g), at two bonded surface atoms (Ga–H and P–Ga(C₂H₅)₂) on GaP(110)", "sort": "β-hydride elimination", "process": "epitaxy on GaP from the vapour, or its doping, pretreatment or contamination", "equation": "Ga(C₂H₅)₂* → GaC₂H₅* + H* + C₂H₄(g)", "surface": "GaP(110): unreconstructed, and the face of cleavage rather than the usual one of growth. It is clean but for the reacting site. The site is two bonded surface atoms (Ga and P), of which the first bears H and the second Ga(C₂H₅)₂. In the equation, * marks a group on the surface.", "series": [{"series": "β-hydride elimination, as the crystal changes (reaction: Ga(C₂H₅)₂* → GaC₂H₅* + H* + C₂H₄(g); face: (110); cover of the other sites: none; site: two bonded surface atoms; group's atom: the anion; other atom's group: H)", "what_changes": "the crystal", "here": "GaP, at two bonded surface atoms (Ga–H and P–Ga(C₂H₅)₂)"}], "method": {"slab": "The slab has 5 atomic layers, and was built at the bulk's r²SCAN+rVV10 lattice constants. Its lowest layer is held, as is the underside's ending of H. The top's reconstruction and cover were chosen, and weren't tested against others. For this record DFT relaxed all but the 24 held atoms of the slab's 88 (Ga₃₁P₃₀C₄H₂₃), in a periodic cell of 11.53 by 10.87 Å at 90° (1.25 nm²) that is 27.5 Å high. Any DFT that went into making the slab beforehand, as for its lattice constants, was done in our DFT code, another plane-wave PAW code.", "dft": "Plane-wave PAW DFT in VASP 6.6.1, with a cutoff of 500 eV, a 2×2 mesh of k-points shifted from Γ by 0.5 and 0.5 of a step, Gaussian smearing of 0.02 eV and a dipole correction. Each gas is one molecule in a box, at the same cutoff. The PAW datasets are VASP's C_GW_new, Ga_d, H_GW and P_h, whose projectors are applied in real space on slabs. Structures were converged on r²SCAN+rVV10's own forces, to 0.03 eV/Å unless a doubt says otherwise, by our optimiser, in which a learned potential only chooses the next point. Each energy is then a single point from a fresh start, with its total moment held at a whole number. Where a closed shell on a slab had orbitals that polarise easily, or a narrow gap, a start with opposed moments was tried too, and a triplet if that won, if the gap was narrow or, in r²SCAN+rVV10, if one atom had filled and empty levels close together. A molecule with a small gap was tried at other total moments. Other methods began from r²SCAN+rVV10's moments, and on a slab kept an open shell's total. The lowest state is given, and that search can miss a lower one. The values in HSE06-D3(BJ), rev-vdW-DF2 and RPBE are such single points on r²SCAN+rVV10's structures, and not those methods' own minima or saddles. RPBE has no dispersion term, so can put a state that dispersion binds, as it does a large adsorbed molecule, far too high. Short launches in RPBE start each run, seed its spins, and print the charges of r²SCAN+rVV10's orbitals, which they then hold still. Their energies and forces, of which VASP can warn, aren't used.", "search": "Paths were searched with the potential PET-MAD (PET-MAD-S 1.6, learned from r²SCAN without spin), with D3(BJ) added. From 6 choices of reacting atoms it relaxed 112 poses with the bonds half made, tried to climb from 16 of them to saddles, and drove the bonds from 10 other starts, and found 8 paths, repeats included. The choices were of these sorts: the group's β H atom goes to a surface Ga atom that is bonded to its site; the group's β H atom goes to a surface Ga atom that is three or more bonds from its site. 3 of the lowest paths were then tried in DFT. The record gives one that runs downhill from the gas if there is one, and otherwise the lowest, preferring those without side reactions. Each saddle has a negative curvature in DFT, and was followed down on both sides. A lower path, or another reaction altogether, may exist.", "zero_point_terms": "They are harmonic, from the vibrations of 16 atoms at and around the reacting bonds, with all the others held. Each is for r²SCAN+rVV10's own states, and needn't suit a method whose value is between others. DFT's are from central differences of 0.03 Å, which soften the turning of an X–H, so that a free H₂'s or HF's reads up to about 200i cm⁻¹. "}, "known_errors": ["Too few measurements were found to check this sort of step. Against 2 barriers to ethylene's leaving from ethyl groups on Si(001), with and without Ge, with zero-point terms added and the lowest of our mechanisms for each, r²SCAN+rVV10 was off by 0.06 eV on average (3% of their mean size), and too high in 1. On the same structures the error was 0.17 eV (9%) in HSE06-D3(BJ), 0.16 eV (8%) in rev-vdW-DF2, 0.59 eV (31%) in RPBE. Both references rest on desorption peaks with an assumed prefactor, and are uncertain by about 15%. These checks, and any counts of repeated searches, are from calculations in our DFT code, another code. On our DFT code's structures for 81 cases, VASP's barriers and energies differed from that code's by a mean 0.016 eV in r²SCAN+rVV10 (1.4% of their mean size), by 0.009 eV or less in HSE06-D3(BJ) and RPBE (under 1%), and by 0.031 eV in rev-vdW-DF2 (3%). In the 38 quickest of 64 cases that were repeated whole, r²SCAN+rVV10's values differed by a median 0.013 eV (1%). But three of those searches ended with another path or site, and had values up to fourfold, or 1.5 eV, apart.", "In 94 random steps of this kind, a second search with two to four times the tries found a path more than 0.1 eV lower, or one with no barrier, in 6, where barriers averaged 1.0 eV. Six slower ones hadn't ended, and neither search can find a mechanism that wasn't among its routes.", "In our DFT code, a finer k-mesh moved barriers and reaction energies by under 0.01 eV on average (under 1%), and by 0.17 eV at most.", "Energies are electronic ones, extrapolated to no smearing, with no zero-point, thermal or entropy terms and no spin–orbit coupling. They hold for this slab and coverage, and the slab's size wasn't varied for this case."], "reacting_bonds": {"site_and_mechanism": "the group's β H atom goes to a surface Ga atom that is three or more bonds from its site", "bonds_to_form": ["H85–Ga10"], "bonds_to_break": ["C83–H85"], "bonds_free_to_break_or_stay": ["Ga74–C83", "Ga74–C82"]}, "outcome": "One saddle was found on the path. The path's largest rise is from the surface before the step to the products apart.", "values": [{"quantity": "barrier", "definition": "The energy of the saddle less that of the surface before the step.", "eV": {"r²SCAN+rVV10": 1.24, "HSE06-D3(BJ)": 1.41, "rev-vdW-DF2": 1.18, "RPBE": 1.35}, "agreement": "The slab's 3 methods with dispersion span 0.23 eV, or 19% of r²SCAN+rVV10's value.", "zero_point_term_to_add_eV": {"r²SCAN+rVV10": -0.16}}, {"quantity": "reverse barrier", "definition": "The energy of the saddle less that of the path's end.", "eV": {"r²SCAN+rVV10": 0.49, "HSE06-D3(BJ)": 0.54, "rev-vdW-DF2": 0.48, "RPBE": 0.61}, "agreement": "The slab's 3 methods with dispersion span 0.06 eV, or 12% of r²SCAN+rVV10's value.", "zero_point_term_to_add_eV": {"r²SCAN+rVV10": -0.03}}, {"quantity": "largest rise", "definition": "Each method's own largest rise from one state to a later one, between the reactants and the products, among the states that it calculated. In r²SCAN+rVV10 it's from the surface before the step to the products apart.", "eV": {"r²SCAN+rVV10": 1.42, "HSE06-D3(BJ)": 1.53, "rev-vdW-DF2": 1.27, "RPBE": 1.35}, "agreement": "The slab's 3 methods with dispersion span 0.26 eV, or 18% of r²SCAN+rVV10's value.", "zero_point_term_to_add_eV": {"r²SCAN+rVV10": -0.2}}, {"quantity": "reaction energy", "definition": "The energy of the products apart less that of the surface before the step. It's negative where the step releases energy. The surface after was relaxed from this path's end, and may not be in its lowest form.", "eV": {"r²SCAN+rVV10": 1.42, "HSE06-D3(BJ)": 1.53, "rev-vdW-DF2": 1.27, "RPBE": 0.79}, "agreement": "The slab's 3 methods with dispersion agree on the sign, and span 0.26 eV, or 18% of r²SCAN+rVV10's value. RPBE, without dispersion, has the same sign as r²SCAN+rVV10.", "zero_point_term_to_add_eV": {"r²SCAN+rVV10": -0.2}}, {"quantity": "reaction energy to the lowest product found", "definition": "The same equation's energy, to the lowest product of a separate search over sites and conformers, which a learned potential proposed and DFT relaxed. No path to that product was calculated. This case's series take this value. Its route or site, before it relaxed: with the group's Ga atom bridging two atoms of the surface. In it P2 is bonded to H85, Ga14, Ga5 and Ga4; Ga4 is bonded to P16, P1, P2 and Ga74; Ga74 is bonded to C75, Ga4, P8 and P7; H85 is bonded to P2.", "eV": {"r²SCAN+rVV10": 0.93, "HSE06-D3(BJ)": 1.02, "rev-vdW-DF2": 0.74, "RPBE": 0.2}, "agreement": "The slab's 3 methods with dispersion agree on the sign, and span 0.28 eV, or 30% of r²SCAN+rVV10's value. RPBE, without dispersion, has the same sign as r²SCAN+rVV10."}, {"quantity": "reaction energy before anything leaves", "definition": "The energy of the path's end less that of the surface before the step.", "eV": {"r²SCAN+rVV10": 0.75, "HSE06-D3(BJ)": 0.87, "rev-vdW-DF2": 0.7, "RPBE": 0.74}, "agreement": "The slab's 3 methods with dispersion agree on the sign, and span 0.17 eV, or 23% of r²SCAN+rVV10's value. RPBE, without dispersion, has the same sign as r²SCAN+rVV10.", "zero_point_term_to_add_eV": {"r²SCAN+rVV10": -0.13}}, {"quantity": "desorption energy of what leaves", "definition": "The energy of the products apart less that of the path's end. It includes the surface's relaxation afterwards, and no barrier to it was searched for.", "eV": {"r²SCAN+rVV10": 0.68, "HSE06-D3(BJ)": 0.66, "rev-vdW-DF2": 0.57, "RPBE": 0.05}, "agreement": "The slab's 3 methods with dispersion agree on the sign, and span 0.11 eV, or 16% of r²SCAN+rVV10's value. RPBE, without dispersion, has the same sign as r²SCAN+rVV10.", "zero_point_term_to_add_eV": {"r²SCAN+rVV10": -0.07}}], "rate_constants": {"about": "log₁₀ of rates in s⁻¹ over one saddle at one site, by harmonic transition-state theory. Each takes its method's energies, and r²SCAN+rVV10's quantum vibrations of the atoms that the zero-point terms cover, with those under 50 cm⁻¹ raised to that. The spread is that of the methods with dispersion. It isn't the whole error, since tunnelling, other paths, anharmonic motion and the other atoms' entropy are left out. None is given where a barrier is too low for the theory, or from a molecule that the method binds by under 3kT. They haven't been checked against measurements, and aren't rates of growth or etching.", "tables": [{"of": "From the surface before the step over the saddle. The products lie above this saddle, so the whole step can be far slower.", "rates": [{"celsius": 400, "log10_per_second": {"r²SCAN+rVV10": 4.0, "HSE06-D3(BJ)": 2.7, "rev-vdW-DF2": 4.4, "RPBE": 3.1}, "spread_in_decades": 1.7}, {"celsius": 550, "log10_per_second": {"r²SCAN+rVV10": 5.5, "HSE06-D3(BJ)": 4.5, "rev-vdW-DF2": 5.9, "RPBE": 4.8}, "spread_in_decades": 1.4}, {"celsius": 700, "log10_per_second": {"r²SCAN+rVV10": 6.6, "HSE06-D3(BJ)": 5.7, "rev-vdW-DF2": 6.9, "RPBE": 6.0}, "spread_in_decades": 1.2}]}, {"of": "Backwards from the path's end over the saddle. The molecule can desorb instead, so this doesn't rank gases by how readily they react.", "rates": [{"celsius": 400, "log10_per_second": {"r²SCAN+rVV10": 8.3, "HSE06-D3(BJ)": 7.9, "rev-vdW-DF2": 8.4, "RPBE": null}, "spread_in_decades": 0.5}, {"celsius": 550, "log10_per_second": {"r²SCAN+rVV10": 8.9, "HSE06-D3(BJ)": 8.6, "rev-vdW-DF2": 9.0, "RPBE": null}, "spread_in_decades": 0.4}, {"celsius": 700, "log10_per_second": {"r²SCAN+rVV10": 9.4, "HSE06-D3(BJ)": 9.1, "rev-vdW-DF2": 9.4, "RPBE": null}, "spread_in_decades": 0.3}]}]}, "notes": ["HSE06-D3(BJ)'s exact exchange is on VASP's coarser grid (PRECFOCK = Fast). "], "states": {"about": "All of these are r²SCAN+rVV10's, unless a key names another method. An atom's number is its place in the cell, and a bonded neighbour is any atom within about 1.3 times the sum of the covalent radii, which at a saddle can be a mere contact. Energies count from the surface before the step, with any arriving gas far away. An imaginary wavenumber is from DFT's curvature along a direction that the optimiser's model gave, so its size is roughly a lower limit. Stiff vibrations are the harmonic ones above 1300 cm⁻¹, of the atoms around the reacting bonds alone. A slab's gap and edges are those of the whole thin slab at its k-points, surface states and underside included, so they aren't the material's own. Those points omit Γ, so they can overstate even the slab's gap, and serve only to compare states. Where a molecule has no bound empty level, its LUMO is a state of its box. The dipole is the whole cell's, and is positive where its positive end is on top. Bader's charges are from VASP's smooth valence density, in basins that critic2 found, and in tests lay up to 0.23 e from those of our DFT code (about 6% of Si's, and 10% of H's). Bader's charges are left out where their basins were doubtful, and on a slab with covalent bonds between like atoms, where their signs can mislead. Hirshfeld's are on another scale, and are usually several times smaller. ", "in_order": [{"state": "the surface before the step", "is": "a minimum", "energy_eV": 0.0, "lengths_Å": {"H85–Ga10": 2.72, "C83–H85": 1.1, "Ga74–C83": 2.88, "Ga74–C82": 1.97}, "bonded_neighbours_Å": {"Ga10": "P7 2.31, P8 2.31, P22 2.32", "Ga74": "C82 1.97, C75 1.97, P2 2.33", "C82": "H88 1.09, H87 1.10, C83 1.53, Ga74 1.97", "C83": "H84 1.10, H86 1.10, H85 1.10, C82 1.53", "H85": "C83 1.10"}, "bader_charges_e": {"Ga10": 0.79, "Ga74": 1.1, "C82": -0.36, "C83": 0.06, "H85": -0.04}, "hirshfeld_charges_e": {"Ga10": 0.21, "Ga74": 0.4, "C82": -0.17, "C83": -0.12, "H85": 0.01}, "gap_eV": {"r²SCAN+rVV10": 1.92, "HSE06-D3(BJ)": 2.4}, "band_edges_from_the_vacuum_eV": {"r²SCAN+rVV10": {"highest_filled": -5.23, "lowest_empty": -3.31}, "HSE06-D3(BJ)": {"highest_filled": -5.51, "lowest_empty": -3.11}}, "dipole_e_Å": 0.14}, {"state": "the path's start", "is": "a minimum", "energy_eV": 0.0, "lengths_Å": {"H85–Ga10": 2.59, "C83–H85": 1.1, "Ga74–C83": 2.87, "Ga74–C82": 1.97}}, {"state": "the saddle", "is": "a saddle", "energy_eV": 1.24, "lengths_Å": {"H85–Ga10": 1.96, "C83–H85": 1.66, "Ga74–C83": 2.38, "Ga74–C82": 2.1}, "angles_deg": {"C83–H85–Ga10": 136}, "imaginary_wavenumber_per_cm": 687, "bonded_neighbours_Å": {"Ga10": "H85 1.96, P8 2.32, P22 2.33, P7 2.36", "Ga74": "H85 1.86, C75 1.97, C82 2.10, C83 2.38, P2 2.31", "C82": "H88 1.09, H87 1.09, C83 1.41, Ga74 2.10", "C83": "H86 1.09, H84 1.09, C82 1.41, Ga74 2.38", "H85": "Ga74 1.86, Ga10 1.96"}, "hirshfeld_charges_e": {"Ga10": 0.18, "Ga74": 0.33, "C82": -0.14, "C83": -0.01, "H85": -0.07}, "gap_eV": {"r²SCAN+rVV10": 1.94, "HSE06-D3(BJ)": 2.43}, "dipole_e_Å": 0.35}, {"state": "the path's end", "is": "a minimum", "energy_eV": 0.75, "lengths_Å": {"H85–Ga10": 1.94, "C83–H85": 2.64, "Ga74–C83": 2.55, "Ga74–C82": 2.5}, "bonded_neighbours_Å": {"Ga10": "H85 1.94, P22 2.33, P8 2.33, P7 2.35", "Ga74": "H85 1.64, C75 1.97, C82 2.50, P2 2.33", "C82": "H88 1.09, H87 1.09, C83 1.34, Ga74 2.50", "C83": "H86 1.09, H84 1.09, C82 1.34", "H85": "Ga74 1.64, Ga10 1.94"}, "hirshfeld_charges_e": {"Ga10": 0.18, "Ga74": 0.32, "C82": -0.05, "C83": -0.04, "H85": -0.11}, "gap_eV": {"r²SCAN+rVV10": 1.93, "HSE06-D3(BJ)": 2.42}, "dipole_e_Å": 0.47, "other_bonds_since_the_reactants": "Ga74–H85 formed"}, {"state": "the surface after the step", "is": "a minimum", "lengths_Å": {"H85–Ga10": 1.99}, "stiff_vibrations_per_cm": [1415, 1557, 2988, 3037], "bonded_neighbours_Å": {"Ga10": "H85 1.99, P22 2.33, P8 2.34, P7 2.34", "Ga74": "H85 1.63, C75 1.96, P2 2.31", "H85": "Ga74 1.63, Ga10 1.99"}, "bader_charges_e": {"Ga10": 0.83, "Ga74": 1.05, "H85": -0.4}, "hirshfeld_charges_e": {"Ga10": 0.19, "Ga74": 0.38, "H85": -0.11}, "gap_eV": {"r²SCAN+rVV10": 1.93, "HSE06-D3(BJ)": 2.41}, "band_edges_from_the_vacuum_eV": {"r²SCAN+rVV10": {"highest_filled": -5.3, "lowest_empty": -3.36}, "HSE06-D3(BJ)": {"highest_filled": -5.56, "lowest_empty": -3.15}}, "dipole_e_Å": 0.11, "other_bonds_since_the_reactants": "Ga74–H85 formed"}, {"state": "the leaving gas", "is": "a molecule of C₂H₄", "stiff_vibrations_per_cm": [1375, 1465, 1679, 3114, 3129, 3191, 3220], "bonded_neighbours_Å": {"C82": "H87 1.09, H88 1.09, C83 1.33", "C83": "H86 1.09, H84 1.09, C82 1.33"}, "hirshfeld_charges_e": {"C82": -0.09, "C83": -0.09}, "homo_lumo_gap_eV": {"r²SCAN+rVV10": 6.22, "HSE06-D3(BJ)": 7.09}}]}, "structures": {"about": "Positions in Å of the reacting groups and the atoms that hold them, with the vacuum along +z. The slab is periodic in its plane, so two bonded atoms may be printed a cell apart. The minima and saddles are r²SCAN+rVV10's.", "the path's start": "P2 3.89 12.20 14.95; P7 -0.02 6.56 15.15; P8 3.84 6.58 15.18; Ga10 1.91 7.70 14.57; P22 1.92 9.46 13.05; Ga74 3.86 10.75 16.78; C75 5.52 9.79 17.21; C82 2.22 10.55 17.85; C83 1.45 9.31 17.39; H84 0.53 9.15 17.96; H85 1.13 9.42 16.34; H86 2.05 8.39 17.48; H87 2.51 10.45 18.90; H88 1.59 11.44 17.75", "the saddle": "P2 3.79 12.14 14.91; P7 0.07 6.67 15.20; P8 3.88 6.56 15.15; Ga10 2.03 7.89 14.71; P22 1.92 9.45 12.99; Ga74 3.60 10.53 16.57; C75 5.09 9.52 17.38; C82 2.14 10.90 18.03; C83 1.53 9.77 17.46; H84 0.65 9.90 16.83; H85 2.35 9.23 16.12; H86 1.65 8.79 17.92; H87 2.67 10.79 18.97; H88 1.70 11.87 17.83", "the path's end": "P2 3.81 12.14 14.93; P7 0.06 6.67 15.20; P8 3.87 6.58 15.16; Ga10 2.00 7.90 14.71; P22 1.92 9.45 12.97; Ga74 3.53 10.37 16.42; C75 5.07 9.63 17.41; C82 2.56 11.69 18.32; C83 1.72 10.65 18.19; H84 0.82 10.73 17.58; H85 2.35 9.30 16.00; H86 1.89 9.71 18.70; H87 3.44 11.64 18.95; H88 2.35 12.64 17.84"}, "run_times": ["relaxations with the learned potential PET-MAD and D3(BJ) (88 atoms): 68 s on 8 vCPUs (AMD EPYC).", "search for the step's paths with the learned potential PET-MAD and D3(BJ) (88 atoms): 2,410 s on 16 vCPUs (AMD EPYC).", "r²SCAN+rVV10 relaxation in VASP, with the learned potential PET-MAD choosing the steps, 8 runs (82 to 88 atoms): 736 to 3,012 s each on 32 vCPUs (AMD EPYC, Intel Xeon).", "r²SCAN+rVV10 single point in VASP, after a rough start in RPBE, 11 runs (82 to 88 atoms): 414 to 1,228 s each on 32 vCPUs (AMD EPYC, Intel Xeon).", "r²SCAN+rVV10 search for saddles and their ends in VASP, with the learned potential PET-MAD choosing the steps (88 atoms): 11,429 s on 32 vCPUs (Intel Xeon).", "search for the lowest product with the learned potential PET-MAD and D3(BJ), 2 runs (88 atoms): 445 to 1,362 s each on 16 vCPUs (AMD EPYC).", "r²SCAN+rVV10 relaxation of a molecule in VASP, with the learned potential PET-MAD choosing the steps (6 atoms): 162 s on 8 vCPUs (AMD EPYC).", "r²SCAN+rVV10 single point of a molecule in VASP, after a rough start in RPBE (6 atoms): 125 s on 8 vCPUs (AMD EPYC).", "rev-vdW-DF2 single point in VASP, after a rough start in RPBE, 5 runs (82 to 88 atoms): 251 to 310 s each on 32 vCPUs (AMD EPYC, Intel Xeon).", "RPBE single point in VASP, after a rough start in RPBE, 5 runs (82 to 88 atoms): 203 to 311 s each on 32 vCPUs (AMD EPYC, Intel Xeon).", "HSE06-D3(BJ) single point in VASP, after a rough start in RPBE, 5 runs (82 to 88 atoms): 2,089 to 2,516 s each on 32 vCPUs (AMD EPYC, Intel Xeon).", "rev-vdW-DF2 single point of a molecule in VASP, after a rough start in RPBE (6 atoms): 46 s on 8 vCPUs (Intel Xeon).", "RPBE single point of a molecule in VASP, after a rough start in RPBE (6 atoms): 20 s on 8 vCPUs (Intel Xeon).", "HSE06-D3(BJ) single point of a molecule in VASP, after a rough start in RPBE (6 atoms): 32 s on 8 vCPUs (Intel Xeon).", "r²SCAN+rVV10 force constants by finite differences in VASP, 4 runs (82 to 88 atoms): 10,455 to 19,664 s each on 32 vCPUs (AMD EPYC).", "r²SCAN+rVV10 force constants by finite differences in VASP (6 atoms): 1,022 s on 8 vCPUs (Intel Xeon)."]}